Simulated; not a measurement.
{"formula": "BiFeO3", "space_group": "Pnma", "property": "vacancy", "of": {"defect": "Fe vacancy", "charge": 0}, "method": {"name": "r²SCAN+U (U = 2.5 eV on Fe) supercell, relaxed in a fixed cell", "program": "dft", "known_error": ""}, "notes": ["It is in an antiferromagnetic supercell of 80 atoms that repeats every 10.9 Å.", "With a U, the energy of elemental Fe has a shift that is fitted to measured formation enthalpies.", "In the compound the chemical potential of Fe is at most its element's, and wherever it is lower, the vacancy costs less by as much.", "Only the neutral defect was calculated, though in a crystal with a gap a charged one may cost less.", "The values leave out spin–orbit coupling.", "The remaining notes are on the crystal's structure and ground state.", "A real form can lie above another if it is made at high pressure or temperature. DFT can also misrank two forms, as r²SCAN puts rutile above anatase, and hcp Co above bcc.", "In our tests on oxides, the gap in r²SCAN with a U missed measured ones by 0.5 eV on average, and was about as often too wide as too narrow.", "With spin–orbit coupling a gap in r²SCAN+U is usually too narrow, so it needn't be nearer the real one than the gap without.", "r²SCAN+U can choose the wrong magnetic order, or give one to a crystal that really has none."], "caution": "Some of these results are doubtful; see the notes after them.", "structure": {"cell": {"a": 5.664, "b": 7.81, "c": 5.436}, "sites": [["Bi", "4c", 0.0484, 0.25, 0.4916], ["Fe", "4a", 0, 0, 0], ["O", "4c", 0.4719, 0.25, 0.5961], ["O", "8d", 0.1989, 0.5461, 0.6945]], "relaxed_in": "r²SCAN+U (U = 2.5 eV on Fe)", "starting_structure": "a calculated one from the Materials Project"}, "values": {"formation_energy_with_its_atom_put_in_its_element_eV": 5.78, "element_as": "Fe's fitted energy", "change_of_net_moment_muB": null}, "ground_state": {"method": "r²SCAN+U", "program": "dft", "energy_above_hull_meV_per_atom": 23, "magnetic_order": "antiferromagnetic"}, "notes_on_the_results": {"notes": ["Another defect let the crystal relax to a form that is 4 meV per atom lower, so the crystal is unstable at 0 K.", "Relaxing moves the nearest atoms: 6 O by 0.07 to 0.27 Å outwards. The distances that shorten by 0.4 Å or more, to under 3.6 Å, are 4 Bi–O from 2.69 to 2.26 Å.", "It has a net moment of 2.37 μB. This cell's electrons don't divide between the spins in whole numbers, as a lone defect's would, so its moment is unsure. The crystal's gap in r²SCAN+U is 2.21 eV, and the vacancy leaves 2.0 empty states in it, about 0.5 eV above the valence band, and 1.0 holes in the valence band or near it. Further empty levels lie down to about 0.3 eV under the conduction band. Electrons or holes crowd the band of so small a cell, and an estimate of that, 0.12 eV, has been taken off the energy. Even so, the vacancy's energy can lie 0.5 eV from a lone one's.", "If Fe's charge in the crystal is +3, as was assumed, its vacancy leaves three holes. A U can hold them on single atoms, so relaxations were started with them on chosen atoms, and with none chosen. In the lowest, they go partly to 2 Fe at 3.9 Å from the empty site. The moment within those atoms' spheres is 3.3 μB, against 4.0 in the crystal. Of the five starts, one ended in that state. The start on 3 Fe at 3.9 Å ended with them on no single atom with a U, 0.15 eV higher, and with a net moment of 4.2 μB in the cell against the lowest's 2.4. The start on 2 Fe at 3.9 Å and 1 Fe at 5.4 Å ended with them on no single atom with a U, 0.10 eV higher, and with a net moment of 5.4 μB in the cell against the lowest's 2.4. The start on 1 Fe at 5.4 Å, 1 Fe at 5.5 Å and 1 Fe at 5.7 Å ended with them on no single atom with a U, 0.11 eV higher, and with a net moment of 5.3 μB in the cell against the lowest's 2.4. The start with none chosen ended with them on no single atom with a U, 0.10 eV higher, and with a net moment of 5.3 μB in the cell against the lowest's 2.4. No start put a lone hole on a single anion. Other placements may be lower.", "The vacancy is set against the supercell relaxed without it, which lies 0.19 eV under the undistorted crystal. One Fe lies 7.8 Å away, about as far as the supercell reaches, yet its bond to one O, which is 5.9 Å from the defect, goes from 2.06 to 2.16 Å. So the distortion may be that of the defect and its copies together, and a lone one's may differ. A learned potential (PET-OMat) gave DFT its first guess, and found no other low minimum by pushing the atoms around this vacancy. Four further starting structures for DFT had a new bond between two of the vacancy's anions, or one anion moved into the empty site. Those gave no clearly lower form. Also relaxed: the same site from a starting structure with bonded anions, 0.69 eV higher (its largest move is O's 1.28 Å and its shortest new contact is O–O at 1.34 Å); the same site from a starting structure with bonded anions, 0.88 eV higher (its largest move is O's 1.56 Å and its shortest new contact is O–O at 1.33 Å).", "The remaining notes are on the crystal's structure and ground state.", "Another structure of this formula, a measured one (COD 2102909) in space group R3c, lies 19 meV per atom below the crystal."]}, "run_times": {"this_property": ["The learned potential PET-OMat, relaxations of a supercell with a vacancy (79 atoms, 1 defect position): 67 s on 16 vCPUs (AMD EPYC).", "r²SCAN+U relaxation in a fixed cell, 19 runs (8 k-points, spin-polarised): from 42 s (79 atoms, 6 steps) to 11 min (79 atoms, 28 steps) on 16 vCPUs, summing to 1.7 h.", "r²SCAN+U single point (20 atoms, 32 k-points, spin-polarised): 21 s on 4 vCPUs (Intel Xeon).", "r²SCAN+U single point, 3 runs (spin-polarised): from 5 s (20 atoms, 64 k-points) to 55 s (79 atoms, 16 k-points) on 16 vCPUs (AMD EPYC), summing to 1.9 min.", "Together these used 28 vCPU-hours.", "Its runs, timed or not, include those on the perfect crystal, but not any shared ones behind its element's energy."]}}